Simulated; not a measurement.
{"formula": "ScPO4", "space_group": "I4_1/amd", "property": "the electronic and static permittivities, Born charges and optical vibrations at Γ", "method": {"name": "the dielectric response, starting from the crystal as relaxed in HSEsol", "program": "our DFT code", "run_in": "HSEsol", "as_run": ["Our DFT code calculated the response to a field and the vibrations at Γ by perturbation theory in HSEsol, for the relaxed crystal. The force constants come from a coarser k-mesh than usual, and are corrected by the change that r²SCAN shows between the two."], "by_quantity": ["birefringence: HSEsol, of the electrons alone, at long wavelengths; in size", "refractive index: HSEsol, of the electrons alone, at long wavelengths"], "in_general": "Perturbation theory gives the electronic permittivity and, except in most magnets, the Born charges. Where it can't take the ground state's functional, another stands in. Harmonic vibrations give the ions' part. Against measurements, r²SCAN's electronic permittivity was typically 5% off (HSE06's 2%), at worst 31% high or 66% low, and the top frequency 3%. Across 120 crystals, r²SCAN's static permittivity was typically 4% off below 20, and 21% above. Our DFT code gives the electrons' response and force constants. A repeat uses VASP. Our own scripts take slopes where runs give only forces or Berry phases, impose symmetry and sum rules, find the modes, and apply Gonze and Lee's formulas."}, "notes": ["Our DFT code calculated the response to a field and the vibrations at Γ by perturbation theory in HSEsol, for the relaxed crystal. The force constants come from a coarser k-mesh than usual, and are corrected by the change that r²SCAN shows between the two."], "values": {"electronic_permittivity": 3.36, "static_permittivity": 10.3, "refractive_index": 1.834, "birefringence": 0.114, "lowest_optical_vibration_at_Γ_in_cm⁻¹": 127, "highest_vibration_at_Γ_without_the_longitudinal_shift_in_cm⁻¹": 1116, "highest_vibration_at_Γ_with_the_longitudinal_shift_in_cm⁻¹": 1240}, "structure": {"origin_choice": 2, "cell": {"a": 6.541, "c": 5.746}, "sites": [["Sc", "4a", 0, 0.75, 0.125], ["P", "4b", 0, 0.25, 0.375], ["O", "16h", 0, 0.0695, 0.2059]], "relaxed_in": "HSEsol", "starting_structure": "a measured one from the Crystallography Open Database"}, "notes_on_the_results": {"notes": ["Electronic permittivity ε∞, with the ions held: 3.22 in the plane of a and b and 3.64 along c, with a mean of 3.36. Well below the gap and above the vibrations, the mean gives a refractive index of 1.834, and the birefringence is 0.114, with the higher index for a field along c.", "Born charges in e, as means over directions: Sc +3.94, P +3.86 (principal values +3.49, +3.49 and +4.61), O −1.95 (principal values −2.92, −1.86 and −1.06).", "Static permittivity, with the ions free and the cell held: 9.43 in the plane of a and b and 11.9 along c, with a mean of 10.3. Of the 6.90 that the ions add to the mean, 3.16 comes from the vibration at 283 cm⁻¹ (kinetic energy 64% Sc and 29% O), 2.44 from that at 334 cm⁻¹ (60% Sc and 40% O) and 0.59 from that at 1021 cm⁻¹ (60% O and 40% P). The polar vibrations' mean frequency, weighted by what each adds and taken over inverse squares, is 327 cm⁻¹.", "Optical vibrations at Γ, without the longitudinal shift, run from 127 to 1116 cm⁻¹, and number 33. The lowest one's kinetic energy is 100% O, and the highest one's 62% O and 38% P. With the field that a long polar wave brings, the highest frequency in any direction is 1240 cm⁻¹, and that vibration's kinetic energy is 53% O and 46% P."]}, "run_times": {"this_calculation": ["Our DFT code, HSEsol DFPT Γ-point phonons with their ground state (12 atoms, 4×4×4 k-mesh): 4.4 min on 16 vCPUs (Intel Xeon).", "Our DFT code, r²SCAN DFPT Γ-point phonons with their ground state, 2 runs (12 atoms): 13 s (72 k-points) and 32 s (4×4×4 k-mesh) on 16 vCPUs (Intel Xeon).", "Our DFT code, HSEsol single point (12 atoms, 3×3×3 k-mesh): 9 s on 16 vCPUs (Intel Xeon).", "Our DFT code, HSEsol DFPT permittivity and Born charges with their ground state (12 atoms, 3×3×3 k-mesh, 4×4×4 k-mesh for the field's response in a reduced basis, 384-point k-mesh for the sum of the electric susceptibility, 3×3×3 k-mesh for the exact exchange in that response): 6.4 min on 16 vCPUs (Intel Xeon).", "Together these used 3.1 vCPU-hours."]}}